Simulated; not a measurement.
{"material": "amorphous HfSiO₄", "defect": "Te in place of Hf", "method": "These results are calculated by density functional theory, in the hybrid HSE06 unless a key names another functional. The film is modelled by 6 periodic cells, with no surface, which were chosen from 8 for a low energy, a wide gap and few dangling bonds. First the learned potential PET-MAD-S 1.6 quenched them from the melt at about 70 K/ps, with springs to keep hot anions from pairing. r²SCAN then aged each by keeping whichever of over 100 local disturbances lowered it, and r²SCAN+rVV10 relaxed it to zero stress. Plain r²SCAN then relaxed its atoms once more. Each site is a random Hf atom of a cell. The film only relaxes about the defect, and isn't melted or annealed with it, so an impurity that was there during growth may be bonded otherwise. Our plane-wave PAW DFT code relaxed each charge at fixed volume and spin, first in r²SCAN (500 eV) from distorted starts and from the neighbouring charges' structures, and then in HSE06 (450 eV) from the best of those, and at some sites also from the bond that two holes make in the cell with nothing added, at Γ. Spin–orbit coupling and zero-point motion are left out. Charged cells have Kumagai and Oba's correction, and vertical levels that of Gake et al., both in our own code, with the film's dielectric constants from perturbation theory in r²SCAN, at Γ in one to three of its cells. A carrier that is trapped away from the defect gets a point charge of its own, even in a neutral cell. Where such a neutral has one pair and no spin, the defect's point charge is shifted by the dipole of the ions' moves. With a distant carrier the correction is rough, and can be off by more than the error stated below.", "known_error": "In our tests, mostly on vacancies, H and main-group guests in oxides and nitrides, a site's thermodynamic level in HSE06 moved by 0.05 eV in VASP at the same structures (root mean square), by 0.2 in a cell four times as large, and by 0.2 with 60% more starts, which moved a mean of six sites by 0.1. Most hardly moved, and a few by 1 eV or more. Those starts moved HSE06's vertical levels by 0.4 eV, and formation energies in both HSE06 and r²SCAN by 0.2, apart from two sites in Si₃N₄. Where we compared them, HSE06's gaps of such cells lay from about 1.5 eV under measured ones (SiO₂ and AlN) to about 1 over (Nb₂O₅), so whether a level near an edge is in a real film's gap isn't settled.", "check_against_measurements": "In HSE06, eleven vertical levels in amorphous oxides were 0.9 eV from measured absorption, photoemission and detrapping energies (root mean square), which misses our bar of 0.6, though an absorption also has the attraction that these leave out. The error in a change was 1.2 eV, against 2.1 for predicting none. HSE06's thermodynamic levels in two silicate glasses failed against redox potentials in melts: under 80% of pairs were in order, and changes were worse than predicting none. A melt compensates each charge and these cells don't, and the errors follow the defect's charge, by about 1 eV for each unit.", "definitions": "A level is the Fermi level at which two relaxed charges are equal in energy, whatever barrier lies between them. A vertical level keeps the atoms of its first charge, and has no attraction between electron and hole. Each method's edges are its own highest filled and lowest empty levels of the same cell with nothing added. They can be tail states, and they and the film's own traps can lie on the miscoordinated atoms that a fast quench leaves. U is the level at which a charge gains an electron less that at which it loses one. It is given only at sites where every carrier is on or beside the defect, and the spin on the Te changes in both steps with no bond between anions made or broken, so its mean needn't be the difference of the mean levels. A carrier counts as spread if under about half of it lies in a sphere of 15 atoms' volume. So small a cell can't hold a shallow, hydrogen-like state. A state with no unpaired electron is spin-restricted. Each method has its own state of each charge, which is the lowest that it found before any correction, except that one with a spread carrier has to be 0.7 eV lower to count, and one with a carrier trapped elsewhere 0.5 eV. Charges that weren't tried can be lower, as the film itself can trap further carriers. A bond is any contact within 0.45 Å of the covalent radii's sum that no third atom bridges at over 80°. But two cations, or two anions, that have two N or O neighbours in common count as bonded only if they share a filled orbital near the gap. Formation energies have the Fermi level at the method's own valence edge, and exchange atoms with trigonal Te and hcp Hf. They leave out what the glass itself gained, where undoing the defect shows a gain. If the Te held all the change, its formal valence would be the charge plus 4. An atom's spin or share is that in its Voronoi cell. Where a state lists contacts between the film's cations, two that have an N or O neighbour in common appear only if they share a filled orbital near the gap. A real bond can be missing from that list.", "charges_tried": ["+2", "+1", "0", "−1"], "site": "6 of 6", "place_angstrom": [6.1, 2.56, 10.02], "bonds_of_the_Hf_that_was_there_in_r2scan": "O at 1.91, O at 1.95, O at 1.98, O at 2.08, O at 2.15 Å", "the_host_cells_atoms_by_number_of_bonds_in_r2scan": {"Hf": {"5": 3, "6": 12, "7": 3}, "O": {"2": 36, "3": 36}, "Si": {"4": 18}}, "structure_before_relaxing_made_from_the_r2scan_host": {"lattice_angstrom": [[11.503, -0.005, 0.246], [-0.005, 11.708, -0.087], [0.246, -0.087, 11.244]], "positions_angstrom": {"Hf1": [4.73, 9.12, 5.4], "Hf2": [11.22, 11.03, 1.56], "Hf3": [3.26, 10.63, 8.06], "Hf4": [11.15, 4.14, 5.41], "Hf5": [0.31, 0.24, 9.45], "Hf6": [7.0, 9.18, 3.42], "Hf7": [7.96, 3.81, 1.02], "Hf8": [5.01, 0.48, 4.88], "Hf9": [8.44, 10.36, 5.98], "Hf10": [10.75, 2.57, 1.66], "Hf11": [3.76, 6.9, 3.51], "Hf12": [0.2, 5.58, 2.58], "Hf13": [6.19, 4.19, 4.73], "Hf14": [1.15, 3.53, 7.86], "Hf15": [9.31, 4.44, 9.1], "Hf16": [8.78, 1.14, 3.91], "Hf17": [2.84, 3.65, 4.81], "O18": [5.08, 11.12, 8.54], "O19": [7.39, 2.62, 5.31], "O20": [8.07, 10.08, 10.47], "O21": [9.92, 3.2, 11.4], "O22": [4.56, 1.51, 2.3], "O23": [4.51, 2.45, 4.93], "O24": [8.38, 10.76, 4.04], "O25": [1.13, 10.72, 4.95], "O26": [1.14, 11.14, 7.56], "O27": [5.47, 7.88, 3.83], "O28": [8.85, 7.53, 6.06], "O29": [4.18, 7.17, 1.52], "O30": [2.45, 2.82, 10.64], "O31": [10.13, 10.99, 9.15], "O32": [10.37, 10.15, 6.42], "O33": [10.85, 6.95, 7.58], "O34": [1.98, 6.53, 2.33], "O35": [0.61, 4.25, 0.92], "O36": [5.68, 4.45, 6.58], "O37": [0.27, 2.0, 8.65], "O38": [9.81, 2.66, 5.28], "O39": [4.0, 8.75, 7.37], "O40": [4.64, 1.43, 10.72], "O41": [2.02, 6.72, 7.61], "O42": [6.63, 2.12, 0.71], "O43": [2.31, 2.56, 3.18], "O44": [0.53, 8.11, 9.31], "O45": [8.84, 2.58, 2.45], "O46": [6.76, 9.24, 5.72], "O47": [8.51, 5.93, 8.13], "O48": [2.34, 0.88, 1.07], "O49": [6.34, 3.58, 2.67], "O50": [1.36, 5.11, 4.4], "O51": [9.48, 10.23, 1.32], "O52": [10.56, 0.79, 2.93], "O53": [6.78, 1.02, 3.3], "O54": [6.97, 9.44, 1.51], "O55": [10.72, 6.71, 1.57], "O56": [3.85, 10.98, 6.02], "O57": [3.78, 7.14, 5.62], "O58": [7.65, 5.52, 4.67], "O59": [10.01, 5.72, 10.44], "O60": [7.64, 3.94, 10.27], "O61": [2.98, 5.41, 11.24], "O62": [4.44, 6.16, 8.07], "O63": [8.8, 0.68, 6.1], "O64": [1.87, 8.01, 0.22], "O65": [6.29, 0.24, 6.39], "O66": [1.07, 8.8, 6.71], "O67": [2.98, 0.01, 3.55], "O68": [2.47, 0.39, 9.62], "O69": [3.12, 4.03, 7.05], "O70": [11.27, 0.98, 0.4], "O71": [0.74, 10.19, 10.8], "O72": [3.01, 9.03, 3.99], "O73": [6.84, 1.36, 8.74], "O74": [4.89, 3.74, 9.03], "O75": [7.73, 10.74, 7.99], "O76": [4.26, 5.01, 4.05], "O77": [1.16, 2.95, 5.82], "O78": [8.34, 5.67, 1.42], "O79": [8.46, 7.83, 3.58], "O80": [10.28, 5.95, 4.47], "O81": [1.17, 4.69, 9.47], "O82": [10.96, 4.36, 7.49], "O83": [5.42, 10.47, 3.91], "O84": [8.8, 7.98, 0.19], "O85": [8.98, 8.61, 8.41], "O86": [11.08, 3.72, 3.33], "O87": [8.7, 2.96, 7.78], "O88": [1.09, 10.15, 2.43], "O89": [2.82, 9.36, 9.46], "Si90": [2.98, 1.28, 2.51], "Si91": [8.6, 2.3, 6.36], "Si92": [3.53, 7.18, 7.22], "Si93": [1.56, 8.88, 10.3], "Si94": [0.46, 10.25, 6.33], "Si95": [6.07, 2.03, 2.23], "Si96": [6.41, 0.03, 7.99], "Si97": [2.75, 6.85, 0.89], "Si98": [9.26, 7.24, 7.6], "Si99": [3.07, 1.34, 10.81], "Si100": [0.71, 7.64, 7.78], "Si101": [1.84, 4.31, 10.87], "Si102": [9.43, 6.55, 0.59], "Si103": [4.55, 4.57, 7.71], "Si104": [8.79, 6.67, 4.64], "Si105": [8.82, 10.08, 9.07], "Si106": [8.27, 9.43, 0.6], "Si107": [2.06, 10.32, 3.7], "Te108": [6.1, 2.56, 10.02]}}, "gap_in_hse06_ev": 5.85, "gap_in_r2scan_ev": 4.68, "levels": [{"charges": "+2/+1", "above_valence_edge_in_hse06_ev": 1.03, "below_conduction_edge_in_hse06_ev": 4.83, "above_valence_edge_in_r2scan_ev": 0.16}, {"charges": "+1/0", "above_valence_edge_in_hse06_ev": 1.15, "below_conduction_edge_in_hse06_ev": 4.7, "above_valence_edge_in_r2scan_ev": 0.41}, {"charges": "0/−1", "above_valence_edge_in_hse06_ev": 4.58, "below_conduction_edge_in_hse06_ev": 1.27, "above_valence_edge_in_r2scan_ev": 3.7}], "vertical_levels": [{"from_charge": "+2", "to_charge": "+1", "above_valence_edge_in_hse06_ev": 3.06, "below_conduction_edge_in_hse06_ev": 2.79}, {"from_charge": "+1", "to_charge": "+2", "above_valence_edge_in_hse06_ev": -0.63, "below_conduction_edge_in_hse06_ev": 6.48, "notes_on_hse06": ["Here it lies within the valence band."]}, {"from_charge": "+1", "to_charge": "0", "above_valence_edge_in_hse06_ev": 2.72, "below_conduction_edge_in_hse06_ev": 3.14}, {"from_charge": "0", "to_charge": "+1", "above_valence_edge_in_hse06_ev": -0.18, "below_conduction_edge_in_hse06_ev": 6.04, "notes_on_hse06": ["Here it lies within the valence band."]}, {"from_charge": "−1", "to_charge": "0", "above_valence_edge_in_hse06_ev": 0.78, "below_conduction_edge_in_hse06_ev": 5.07}], "u_by_charge_in_hse06_ev": {"+1": 0.12, "0": 3.43}, "states_in_hse06": [{"charge": "+2", "unpaired_electrons": 0, "lowest_of_the_charges_tried_at_fermi_levels": "below 1.03 eV", "formation_energy_in_r2scan_ev": 7.49, "correction_included_in_hse06_ev": 0.6, "bonds_of_the_added_Te": "O at 1.81, O at 1.84, O at 1.85, O at 1.86, O at 1.96 Å", "other_minima": [{"uncorrected_energy_over_this_in_hse06_ev": 0.13, "unpaired_electrons": 0, "carriers": "some trapped elsewhere in the film"}, {"uncorrected_energy_over_this_in_hse06_ev": 0.53, "unpaired_electrons": 2, "carriers": "some trapped elsewhere in the film"}], "unpaired_electrons_tried_in_either_method": [0, 2], "starts": {"HSE06": 3, "r²SCAN": 13}, "largest_force_ev_per_angstrom": 0.025, "relaxed_positions_of_atoms_that_moved_over_0.15_angstrom": {"Hf3": [3.36, 10.58, 8.2], "Hf8": [4.99, 0.52, 5.09], "Hf15": [9.32, 4.51, 8.81], "O18": [5.18, 11.11, 8.74], "O19": [7.37, 2.64, 5.16], "O22": [4.5, 1.68, 2.14], "O25": [1.29, 10.79, 5.02], "O26": [1.26, 11.02, 7.66], "O28": [8.98, 7.67, 5.94], "O32": [10.5, 10.29, 6.43], "O47": [8.48, 6.02, 7.94], "O55": [10.69, 6.61, 1.43], "O56": [3.92, 10.95, 6.17], "O59": [9.78, 5.62, 10.36], "O60": [7.31, 3.92, 10.3], "O63": [8.6, 0.65, 6.03], "O65": [6.09, 0.72, 6.73], "O69": [3.15, 3.89, 7.1], "O73": [6.97, 1.31, 9.18], "O74": [4.93, 3.49, 9.02], "O75": [7.78, 10.9, 7.98], "O83": [5.49, 10.55, 4.09], "O85": [8.96, 8.75, 8.23], "O87": [8.49, 2.97, 7.71], "O89": [2.92, 9.35, 9.61], "Si96": [6.42, 0.11, 8.17]}}, {"charge": "+1", "unpaired_electrons": 1, "carriers": "on or beside the defect", "lowest_of_the_charges_tried_at_fermi_levels": "above 1.03 eV and below 1.15 eV", "formation_energy_in_r2scan_ev": 7.65, "correction_included_in_hse06_ev": 0.11, "bonds_of_the_added_Te": "O at 1.85, O at 1.92, O at 1.92, O at 1.98, O at 2.09 Å", "atoms_with_most_spin": [{"atom": "Te108", "spin": 0.34}, {"atom": "O60", "spin": 0.18, "from_the_added_atom_angstrom": 2.0, "bonds": "Te at 1.98, Hf at 2.17, Hf at 2.25 Å"}, {"atom": "O40", "spin": 0.17, "from_the_added_atom_angstrom": 1.9, "bonds": "Si at 1.61, Te at 1.92 Å"}, {"atom": "O42", "spin": 0.12, "from_the_added_atom_angstrom": 2.1, "bonds": "Si at 1.67, Te at 2.09, Hf at 2.19 Å"}], "unpaired_electrons_tried_in_either_method": [1], "starts": {"HSE06": 1, "r²SCAN": 11}, "largest_force_ev_per_angstrom": 0.018, "relaxed_positions_of_atoms_that_moved_over_0.15_angstrom": {"Hf3": [3.38, 10.59, 8.21], "Hf8": [5.04, 0.54, 5.1], "Hf15": [9.17, 4.55, 8.83], "O18": [5.2, 11.08, 8.72], "O19": [7.31, 2.69, 5.15], "O22": [4.52, 1.7, 2.15], "O25": [1.29, 10.81, 5.03], "O26": [1.26, 10.98, 7.67], "O28": [8.97, 7.67, 5.93], "O30": [2.66, 2.83, 10.77], "O32": [10.48, 10.4, 6.42], "O33": [10.77, 6.98, 7.72], "O40": [4.71, 1.29, 10.67], "O44": [0.67, 8.2, 9.22], "O46": [6.78, 9.31, 5.89], "O47": [8.37, 6.11, 7.98], "O55": [10.68, 6.6, 1.45], "O56": [3.95, 10.96, 6.18], "O59": [9.81, 5.62, 10.35], "O62": [4.35, 6.02, 8.1], "O63": [8.55, 0.68, 6.0], "O65": [6.08, 0.78, 6.76], "O66": [0.96, 8.73, 6.55], "O73": [6.87, 1.44, 9.23], "O74": [4.89, 3.42, 8.81], "O75": [7.79, 11.03, 8.03], "O81": [1.27, 4.58, 9.49], "O83": [5.5, 10.55, 4.11], "O85": [8.9, 8.85, 8.15], "O87": [8.46, 3.01, 7.66], "O89": [3.0, 9.37, 9.67], "Si91": [8.44, 2.31, 6.26], "Si96": [6.41, 0.24, 8.23], "Si98": [9.22, 7.38, 7.5], "Te108": [5.94, 2.69, 10.23]}}, {"charge": "0", "unpaired_electrons": 0, "carriers": "on or beside the defect", "lowest_of_the_charges_tried_at_fermi_levels": "above 1.15 eV and below 4.58 eV", "formation_energy_in_r2scan_ev": 8.06, "bonds_of_the_added_Te": "O at 1.89, O at 1.94, O at 1.96, O at 2.20, O at 2.26 Å", "unpaired_electrons_tried_in_either_method": [0, 2], "starts": {"HSE06": 1, "r²SCAN": 22}, "largest_force_ev_per_angstrom": 0.012, "relaxed_positions_of_atoms_that_moved_over_0.15_angstrom": {"Hf3": [3.38, 10.62, 8.21], "Hf7": [8.03, 3.69, 0.92], "Hf8": [5.05, 0.57, 5.09], "Hf13": [6.16, 4.31, 4.59], "Hf15": [9.11, 4.59, 8.9], "O18": [5.19, 11.12, 8.7], "O19": [7.28, 2.74, 5.18], "O22": [4.54, 1.65, 2.17], "O23": [4.38, 2.43, 4.84], "O25": [1.27, 10.82, 5.03], "O26": [1.24, 10.96, 7.66], "O28": [8.94, 7.65, 5.95], "O30": [2.64, 2.8, 10.85], "O32": [10.44, 10.45, 6.43], "O33": [10.7, 7.03, 7.78], "O36": [5.58, 4.52, 6.44], "O39": [3.87, 8.69, 7.43], "O40": [4.68, 1.25, 10.67], "O41": [1.91, 6.67, 7.47], "O44": [0.72, 8.24, 9.19], "O46": [6.76, 9.34, 5.91], "O47": [8.3, 6.17, 8.06], "O48": [2.41, 0.74, 1.1], "O56": [3.94, 10.98, 6.17], "O62": [4.29, 6.02, 8.08], "O63": [8.53, 0.72, 6.01], "O65": [6.08, 0.81, 6.76], "O66": [0.88, 8.73, 6.51], "O69": [3.01, 4.02, 6.89], "O73": [6.75, 1.59, 9.23], "O74": [4.75, 3.37, 8.69], "O75": [7.77, 11.13, 8.08], "O81": [1.33, 4.54, 9.47], "O83": [5.48, 10.55, 4.1], "O85": [8.84, 8.92, 8.12], "O87": [8.51, 3.05, 7.65], "O89": [3.04, 9.42, 9.71], "Si91": [8.43, 2.35, 6.25], "Si96": [6.37, 0.34, 8.27], "Si98": [9.16, 7.41, 7.53], "Si103": [4.45, 4.48, 7.55], "Si105": [8.76, 10.26, 9.08], "Te108": [5.76, 2.81, 10.27]}}, {"charge": "−1", "unpaired_electrons": 1, "carriers": "on or beside the defect", "lowest_of_the_charges_tried_at_fermi_levels": "above 4.58 eV", "formation_energy_in_r2scan_ev": 11.75, "correction_included_in_hse06_ev": 0.14, "bonds_of_the_added_Te": "O at 1.94, O at 1.95, O at 2.31, O at 2.35 Å", "atoms_with_most_spin": [{"atom": "Te108", "spin": 0.66}], "other_minima": [{"uncorrected_energy_over_this_in_hse06_ev": 0.31, "unpaired_electrons": 1}], "unpaired_electrons_tried_in_either_method": [1], "starts": {"HSE06": 2, "r²SCAN": 27}, "largest_force_ev_per_angstrom": 0.025, "relaxed_positions_of_atoms_that_moved_over_0.15_angstrom": {"Hf4": [11.14, 3.96, 5.28], "Hf6": [7.1, 9.16, 3.52], "Hf7": [7.85, 3.86, 1.17], "Hf8": [4.99, 0.45, 4.73], "Hf9": [8.35, 10.47, 6.12], "Hf14": [1.13, 3.51, 7.68], "Hf15": [9.11, 4.51, 9.39], "Hf16": [8.87, 1.25, 4.08], "O18": [4.98, 11.57, 8.43], "O19": [7.44, 2.73, 5.51], "O20": [8.0, 9.94, 10.5], "O21": [9.7, 3.17, 11.34], "O22": [4.63, 1.31, 2.37], "O28": [8.91, 7.24, 6.11], "O30": [2.53, 2.83, 10.93], "O32": [10.32, 10.3, 6.4], "O33": [10.73, 7.02, 7.95], "O35": [0.48, 4.33, 0.77], "O38": [9.96, 2.47, 5.14], "O43": [2.4, 2.52, 3.03], "O44": [0.8, 8.25, 9.27], "O47": [8.38, 6.08, 8.43], "O48": [2.4, 0.7, 1.04], "O50": [1.39, 5.01, 4.26], "O53": [6.79, 1.08, 3.49], "O55": [10.85, 6.88, 1.6], "O59": [10.2, 5.71, 10.53], "O60": [7.5, 4.3, 10.51], "O63": [8.72, 0.77, 6.36], "O64": [2.03, 8.11, 0.22], "O65": [6.31, 0.02, 6.2], "O66": [0.85, 8.72, 6.59], "O68": [2.39, 0.52, 9.55], "O69": [3.07, 4.13, 6.85], "O73": [6.86, 1.75, 7.98], "O74": [4.49, 3.62, 8.92], "O75": [7.56, 10.93, 8.15], "O77": [1.23, 2.81, 5.69], "O78": [8.6, 5.61, 1.58], "O80": [10.28, 5.82, 4.38], "O81": [1.36, 4.53, 9.36], "O82": [11.15, 4.49, 7.23], "O85": [8.79, 8.8, 8.17], "O86": [11.14, 3.68, 3.16], "O87": [8.91, 3.16, 7.88], "O89": [3.05, 9.61, 9.59], "Si91": [8.09, 2.2, 6.92], "Si93": [1.76, 9.02, 10.32], "Si96": [6.34, 0.25, 7.81], "Si102": [9.58, 6.55, 0.66], "Si105": [8.68, 10.14, 9.09], "Te108": [5.6, 2.98, 10.4]}}]}